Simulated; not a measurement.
{"formula": "Sr3Ag2Fe2O5Se2", "space_group": "I4/mmm", "property": "band gap and magnetic moments under pressure", "method": {"name": "r²SCAN, from cells of slightly less and more volume with the shape and atoms relaxed, at 0 K", "program": "dft", "known_error": "In our tests of r²SCAN on nine mostly stiff crystals without moments, the gap's dE/d ln V was on average 1.0 eV from the measured one and its dE/dP 7 meV per GPa, though a soft crystal's error per GPa can be many times that, and those tests say nothing of a magnet's slopes."}, "notes": ["The remaining notes are on the crystal's structure and ground state.", "r²SCAN can choose the wrong magnetic order, or give one to a crystal that really has none."], "caution": "The crystal's structure or ground state is in some doubt; see the notes after the results.", "structure": {"cell": {"a": 3.986, "c": 28.394}, "sites": [["Ag", "4d", 0, 0.5, 0.25], ["Sr", "2a", 0, 0, 0], ["Sr", "4e", 0, 0, 0.1296], ["Fe", "4e", 0, 0, 0.4345], ["O", "2b", 0, 0, 0.5], ["O", "8g", 0, 0.5, 0.074], ["Se", "4e", 0, 0, 0.3178]], "relaxed_in": "r²SCAN", "starting_structure": "a calculated one from the Open Quantum Materials Database"}, "values": {"gap_slope_with_pressure_meV_per_GPa": 51.2, "gap_slope_with_log_volume_eV": -4.55, "least_direct_gap_slope_with_log_volume_eV": -4.65, "log_moment_slope_with_log_volume": 0.09, "hydrostatic_bulk_modulus_GPa": 88.9}, "ground_state": {"method": "r²SCAN", "program": "dft", "energy_above_hull_meV_per_atom": 0, "band_gap_eV": 1.35, "magnetic_order": "antiferromagnetic"}, "notes_on_the_results": {"notes": ["With 2% less and more volume (steps of 0.02 in ln V), and the shape and atoms relaxed, in the same magnetic order, the pressure changes by +1.86 and −1.70 GPa, which is a bulk modulus of 88.9 GPa. Each 1% of volume changes a by 0.21% and c by 0.57%.", "The r²SCAN gap changes by +88 meV when squeezed and by −94 meV when stretched, so dE/d ln V is −4.55 eV and dE/dP is 51.2 meV per GPa.", "The least direct gap changes by +90 meV when squeezed and by −96 meV when stretched, so its dE/d ln V is −4.65 eV and its dE/dP is 52.3 meV per GPa.", "The integral of the spin density's size, which is 0.60 μB per atom, changes by −0.19% when squeezed and by +0.17% when stretched, so d ln m/d ln V is 0.09.", "The remaining notes are on the crystal's structure and ground state.", "Without a U, the gap in r²SCAN of a compound with moments on an open d shell can be several times too narrow."]}, "run_times": {"this_property": ["r²SCAN relaxation in a fixed cell, 6 runs (28 atoms, 80 k-points, spin-polarised): from 43 s (1 step) to 90 s (4 steps) on 16 vCPUs (AMD EPYC), summing to 6.0 min.", "r²SCAN single point with band energies, 3 runs (28 atoms, 80 k-points, spin-polarised): from 47 s (bands at 34 k-points) to 54 s (bands at 33 k-points) on 16 vCPUs (AMD EPYC), summing to 2.5 min.", "Together these used 2.3 vCPU-hours."]}}